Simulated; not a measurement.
{"formula": "Ag2CuRhO4", "space_group": "P2/m", "property": "electric field gradients and quadrupole couplings", "method": {"name": "r²SCAN+U (U = 3 eV on Cu)", "program": "dft", "known_error": "In our tests on 74 crystals, none a known magnet or with a U, 83 quadrupole couplings lay typically 10% from the measured ones, but small ones can be far off, and in four salts with nearly degenerate d orbitals Fe's Mössbauer splittings were mostly 1.6 to 3 times too large."}, "notes": ["The gradients are for atoms at rest. Vzz is the tensor's principal value of largest size. A coupling is the size of eQVzz/h, for the isotope's tabulated quadrupole moment Q (Stone, IAEA, INDC(NDS)-0833, 2021). A site's number counts its element's sites in the structure's order.", "The gradients are those of the magnetic state, whose order, uneven filling of the orbitals or slight distortion can give a site a gradient or an asymmetry that the structure's symmetry forbids. Where it makes a site's atoms differ, the largest is given. An NQR line leaves out the hyperfine field of that order, which would split it.", "The remaining notes are on the crystal's structure and ground state.", "r²SCAN+U can choose the wrong magnetic order, or give one to a crystal that really has none."], "caution": "The crystal's structure or ground state is in some doubt; see the notes after the results.", "structure": {"cell": {"a": 5.439, "b": 2.992, "c": 6.519, "beta": 108.62}, "sites": [["Ag", "1a", 0, 0, 0], ["Ag", "1e", 0.5, 0.5, 0], ["Cu", "1f", 0, 0.5, 0.5], ["Rh", "1g", 0.5, 0, 0.5], ["O", "2m", 0.1135, 0, 0.349], ["O", "2n", 0.4485, 0.5, 0.6784]], "relaxed_in": "r²SCAN+U (U = 3 eV on Cu)", "starting_structure": "a calculated one, made by putting other elements into a structure from the Materials Project or the Crystallography Open Database and relaxing it with the learned potential PET-OMat"}, "values": {"sites": {"Ag1": {"Vzz_1e21_V_per_m2": -15.2, "asymmetry": 0.04}, "Ag2": {"Vzz_1e21_V_per_m2": -18.9, "asymmetry": 0.11}, "Cu": {"Vzz_1e21_V_per_m2": -16.5, "asymmetry": 0.18, "Vzz_axis": "at 87° to its shortest bond (to O)", "isotope": "63Cu", "quadrupole_coupling_size_MHz": 87.5, "highest_NQR_line_MHz": 44.0}, "Rh": {"Vzz_1e21_V_per_m2": 8.21, "asymmetry": 0.1}, "O1": {"Vzz_1e21_V_per_m2": 3.31, "asymmetry": 0.57, "isotope": "17O", "quadrupole_coupling_size_MHz": 2.05, "highest_NQR_line_MHz": 0.581}, "O2": {"Vzz_1e21_V_per_m2": -6.61, "asymmetry": 0.31, "isotope": "17O", "quadrupole_coupling_size_MHz": 4.09, "highest_NQR_line_MHz": 1.2}}}, "ground_state": {"method": "r²SCAN+U", "program": "dft", "energy_above_hull_meV_per_atom": 0, "magnetic_order": "ferrimagnetic", "kind_of_order_is_decided_in_this_method": false}, "notes_on_the_results": {"notes": ["By Löwdin's projections, Cu's d orbitals hold 9.29 electrons, and dxy + dx²−y² − (dxz + dyz)/2 − dz² is −0.62, with z along the axis of Vzz. These counts move charge from anions to cations, so they compare only between sites with like neighbours, and to about 0.03 electron. A positive imbalance makes Vzz more positive, but uneven p orbitals, which aren't counted, often outweigh it.", "At Ag1, Ag2, Rh, O1 and O2, a coarser mesh of k-points may change the gradient by up to a quarter, or by 0.04 × 10²¹ V/m² where it is small.", "The remaining notes are on the crystal's structure and ground state.", "The magnetic order is undecided, since the lowest states are too close to rank with confidence.", "The electrons with a U may settle in several states, and this is the lowest that a search found in this cell.", "The crystal comes out as a metal with its U, which suits insulators: a U favours moments, and an order of charges or orbitals that would open a gap can be missed.", "The ground state leaves out spin–orbit coupling, which is strong on Rh, and can change or remove the moments, and with them the order and any gap."]}, "run_times": {"this_property": ["r²SCAN+U single point with electric field gradients, 2 runs (8 atoms, spin-polarised): 77 s (1,890 k-points) and 2.5 min (3,978 k-points) on 16 vCPUs (AMD EPYC).", "r²SCAN+U single point (8 atoms, 1,152 k-points, spin-polarised): 66 s on 16 vCPUs (AMD EPYC).", "Together these used 79 vCPU-minutes."]}}